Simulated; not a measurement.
{"formula": "La3Fe2Al3", "space_group": "C2/m", "property": "orbital make-up of the electronic states", "method": {"name": "r²SCAN, with Löwdin's projections of the states", "program": "our DFT code", "known_error": "In our tests on 61 crystals, our DFT code and VASP agreed within 0.05 eV on a centre and 1 point on a share nine times in ten, but another choice of orbitals often changes a share by 10 to 60% of itself, and typically moves a centre by 0.1 eV, or by 0.3 for an early metal's d and 0.7 for a metal's p."}, "notes": ["Our DFT code projects the states on free atoms' orbitals, made orthogonal by Löwdin's method, and our own script averages over energy, so counts and shares are approximate.", "A shell's centre is the mean energy of the middle 80% of its filled states, over all its element's atoms, and its marks are the means around their 10% and 90% points. Its count includes its share of the bonds, so a formally empty shell has one too.", "Energies are from the Fermi level, and states are counted down to −12 eV, or −17 for La 5d and Al 3p. A shell may have gaps between its marks, so its centre is a mean and needn't be a level. Weight in a distant band can pull a mark far out, and the centre too.", "Densities of states are of both spins, and are converged to about 5%, except beside narrow peaks and in dips. Those at the Fermi level are averaged over about 0.1 eV, so beside a steep edge they take in its tail.", "The rest of the states lies in shells that aren't named, such as most elements' outer s, or in no orbital, as between the atoms. Most metals' empty p shells aren't projected on, so their neighbours' counts and shares take in part of that weight.", "The d shell of La is wide enough to take in part of the neighbours' states, so its weight in the filled states and at the Fermi level can be too high.", "The f shell of La is empty in the free atom, so its count is mixed in from other states, and its weight in the filled states and at the Fermi level depends much on the projection.", "The remaining notes are on the crystal's structure and ground state.", "r²SCAN puts the magnetic metals Cr, Fe and Co too low in energy beside many of their compounds, so one that has been made can seem unstable, most of all where that element is among its competing phases.", "r²SCAN can give a metal moments that are too large, or that the real one lacks, and can choose the wrong order."], "structure": {"cell": {"a": 17.03, "b": 4.291, "c": 5.171, "beta": 95.78}, "sites": [["La", "2a", 0, 0, 0], ["La", "4i", 0.1568, 0, 0.5553], ["Fe", "4i", 0.2205, 0, 0.0646], ["Al", "2d", 0, 0.5, 0.5], ["Al", "4i", 0.3594, 0, 0.9539]], "relaxed_in": "r²SCAN", "starting_structure": "a guess, made by putting other elements into a known structure and scaling its cell"}, "values": {"filled_shells": {"La 5d": {"electrons_per_atom": 2.3, "centre_eV": -1.95, "lower_mark_eV": -5.0, "upper_mark_eV": -0.4}, "La 4f": {"electrons_per_atom": 0.2, "centre_eV": -1.25, "lower_mark_eV": -3.3, "upper_mark_eV": -0.2}, "Fe 3d": {"electrons_per_atom": 6.8, "centre_eV": -2.29, "lower_mark_eV": -3.7, "upper_mark_eV": -0.8}, "Al 3p": {"electrons_per_atom": 2.1, "centre_eV": -1.83, "lower_mark_eV": -4.4, "upper_mark_eV": -0.4}}, "states_at_the_fermi_level_per_eV_per_atom": 0.57, "mean_states_per_eV_per_atom_in_ranges_from_the_fermi_level": {"−1.5 to 0 eV": 0.9, "−0.3 to 0 eV": 0.65, "0 to 0.3 eV": 0.58, "0 to 1.5 eV": 0.86}, "shares_at_the_fermi_level_percent": {"La 5d": 39, "Fe 3d": 24, "Al 3p": 23, "La 4f": 5, "the rest": 9}, "states_at_the_fermi_level_per_eV_per_atom_of_its_element": {"La 5d": 0.59, "La 4f": 0.077, "Fe 3d": 0.55, "Al 3p": 0.34}}, "ground_state": {"method": "r²SCAN", "program": "our DFT code", "energy_above_hull_meV_per_atom": 142, "magnetic_order": "ferromagnetic"}, "notes_on_the_results": {"notes": ["Within 1.5 eV of the Fermi level the density of states, per eV and atom and averaged over about 0.1 eV, is highest (1.23) at −0.95 eV. Within 1.5 eV of the Fermi level it is lowest (0.54) at +0.05 eV."]}, "run_times": {"this_property": ["Our DFT code, r²SCAN single point with density of states (8 atoms, 567 k-points, 3,328-point k-mesh for the density of states, spin-polarised): 1.9 min on 16 vCPUs (AMD EPYC)."]}}